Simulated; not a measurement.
{"formula": "Rb2LiPuF6", "space_group": "Fm-3m", "property": "band gap", "method": {"name": "HSE06, without phonons or spin–orbit coupling", "program": "dft", "known_error": "We have no test on such magnets, and in our tests on four magnetic dioxides of actinides HSE06 missed the measured gap by 0.3 eV on average."}, "notes": ["The least direct gap is taken within one spin.", "Spin–orbit coupling, which is left out, splits a partly filled f shell, and may change this gap markedly.", "The remaining notes are on the crystal's structure and ground state.", "A partly filled 5f shell has several states in r²SCAN, and a calculation can end in one that is up to 0.1 eV per atom above the lowest, with another gap and another ranking of the magnetic orders.", "r²SCAN puts the filled 5f levels of plutonium too high and the empty ones too low, so the real gap may be much wider than r²SCAN's, as it was by 1.5 to 2 eV in our tests of three dioxides.", "r²SCAN can choose the wrong magnetic order, or give one to a crystal that really has none."], "caution": "The crystal's structure or ground state is in some doubt; see the notes after the results.", "values": {"band_gap_eV": 4.05, "gap_type": "indirect", "valence_top_at": "Γ", "conduction_bottom_at": "X", "least_direct_gap_eV": 4.09, "least_direct_gap_at": "X", "band_gap_with_spin_orbit_eV": null}, "structure": {"cell": {"a": 8.694}, "sites": [["Rb", "8c", 0.25, 0.25, 0.25], ["Li", "4a", 0, 0, 0], ["Pu", "4b", 0.5, 0.5, 0.5], ["F", "24e", 0.2386, 0, 0]], "relaxed_in": "r²SCAN", "starting_structure": "a calculated one from the Alexandria database"}, "ground_state": {"method": "r²SCAN", "program": "dft", "energy_above_hull_meV_per_atom": 66, "band_gap_eV": 1.45, "band_gap_with_spin_orbit_eV": 1.17, "magnetic_order": "ferromagnetic", "kind_of_order_is_decided_in_this_method": false}, "notes_on_the_results": {"notes": ["Both edges belong to the majority spin.", "HSE06 with spin–orbit coupling isn't set up here for magnets. The change that the coupling makes in r²SCAN would leave a gap of 3.77 eV, but what it does to this partly filled shell there needn't hold in HSE06.", "The remaining notes are on the crystal's structure and ground state.", "The ground state's moments on plutonium are the spins alone, without the orbital moments that spin–orbit coupling brings. The real moments on plutonium, and their order, may be quite different, or they may vanish.", "The magnetic order is undecided, since the lowest states are too close to rank with confidence.", "A distortion to a lower symmetry strains the crystal by up to 0.4% and shifts atoms by up to 0.02 Å, which is averaged out in the structure that is given.", "A run with spin–orbit coupling can settle in several states, so it was started both afresh and from the saved density of a run without the coupling. The start from the density gives the values with the coupling, since it ended 24 meV per Pu atom below the fresh start, which had a gap of 1.18 eV. These starts can't rule out a still lower state. Each run that read the density was on the DFT code, and its time includes a repeat of the run that saved it."]}, "run_times": {"this_property": ["HSE06 single point with band energies, 2 runs (10 atoms, 75 k-points, bands at 5 k-points, spin-polarised): 77 s to 2.0 min each on 16 vCPUs (Intel Xeon).", "PBEsol+U single point, 6 runs (10 atoms, 16 k-points, spin-polarised): 6 to 10 s each on 4 vCPUs (Intel Xeon), summing to 49 s.", "PBEsol+U search for the lowest filling of the orbitals (10 atoms, 16 k-points, spin-polarised, light settings): 53 s on 4 vCPUs (Intel Xeon).", "Together these used 60 vCPU-minutes."]}}